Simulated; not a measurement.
{"formula": "Rb2GeSb2", "space_group": "Ibam", "property": "orbital make-up of the electronic states", "method": {"name": "r²SCAN+rVV10, with Löwdin's projections of the states", "program": "our DFT code", "known_error": "In our tests on 61 crystals, our DFT code and VASP agreed within 0.05 eV on a centre and 1 point on a share nine times in ten, but another choice of orbitals often changes a share by 10 to 60% of itself, and typically moves a centre by 0.1 eV, or by 0.3 for an early metal's d and 0.7 for a metal's p."}, "notes": ["Our DFT code projects the states on free atoms' orbitals, made orthogonal by Löwdin's method, and our own script averages over energy, so counts and shares are approximate.", "A shell's centre is the mean energy of the middle 80% of its filled states, over all its element's atoms, and its marks are the means around their 10% and 90% points. Its count includes its share of the bonds, so a formally empty shell has one too.", "Energies are from the valence-band top, and states are counted down to −17 eV. A shell may have gaps between its marks, so its centre is a mean and needn't be a level. Weight in a distant band can pull a mark far out, and the centre too.", "The shares of the highest filled and the lowest empty state are means over any states that are degenerate with them. Those within 0.3 eV can differ, since a flatter band nearby can outweigh that state.", "The rest of the states lies in shells that aren't named, such as most elements' outer s, or in no orbital, as between the atoms. Most metals' empty p shells aren't projected on, so their neighbours' counts and shares take in part of that weight.", "These states are calculated without spin–orbit coupling, which would split Rb 4p and Sb 5p.", "The remaining notes are on the crystal's structure and ground state.", "Without spin–orbit coupling, a narrow gap in r²SCAN+rVV10 of a compound of Sb, Te, Hg or Tl can be too wide as well as too narrow."], "values": {"filled_shells": {"Rb 4p": {"electrons_per_atom": 6.0, "centre_eV": -12.06, "lower_mark_eV": -12.2, "upper_mark_eV": -11.9}, "Ge 4s": {"electrons_per_atom": 1.4, "centre_eV": -8.86, "lower_mark_eV": -11.7, "upper_mark_eV": -5.8}, "Ge 4p": {"electrons_per_atom": 2.7, "centre_eV": null, "lower_mark_eV": null, "upper_mark_eV": -1.6}, "Sb 5s": {"electrons_per_atom": 1.7, "centre_eV": -8.51, "lower_mark_eV": -11.0, "upper_mark_eV": -4.9}, "Sb 5p": {"electrons_per_atom": 3.9, "centre_eV": -1.68, "lower_mark_eV": -5.0, "upper_mark_eV": -0.4}}, "shares_within_0.3_eV_of_the_valence_band_top_percent": {"Sb 5p": 95, "the rest": 5}, "shares_within_0.3_eV_of_the_conduction_band_bottom_percent": {"Sb 5p": 57, "Ge 4s": 20, "Ge 4p": 3, "Sb 5s": 1, "the rest": 19}, "shares_of_the_highest_filled_state_percent": {"Sb 5p": 98, "the rest": 2}, "shares_of_the_lowest_empty_state_percent": {"Sb 5p": 50, "Ge 4s": 18, "Ge 4p": 4, "Sb 5s": 3, "the rest": 25}}, "structure": {"cell": {"a": 7.592, "b": 14.602, "c": 7.119}, "sites": [["Rb", "8j", 0.1698, 0.3615, 0], ["Ge", "4a", 0, 0, 0.25], ["Sb", "8j", 0.1669, 0.1053, 0]], "relaxed_in": "r²SCAN+rVV10", "starting_structure": "a calculated one from the Alexandria database"}, "ground_state": {"method": "r²SCAN+rVV10", "program": "our DFT code", "energy_above_hull_meV_per_atom": 46, "magnetic_order": "none"}, "notes_on_the_results": {"notes": ["Part of Ge 4p lies far down, among the s bands, which pull its lower mark down to −9.3 eV, and can pull its centre too, which comes out at −3.80 eV, so neither is given as a value.", "The highest energy at which Rb 4p holds most of the states is −11.91 eV, and the next band begins 0.45 eV above that."]}, "run_times": {"this_property": ["Our DFT code, r²SCAN+rVV10 single point with density of states (10 atoms, 5×5×5 k-mesh, 9×9×9 k-mesh for the density of states): 34 s on 16 vCPUs (Intel Xeon)."]}}